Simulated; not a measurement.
{"formula": "CuFeS2", "space_group": "I-42d", "property": "the electronic and static permittivities, Born charges and optical vibrations at Γ", "method": {"name": "the dielectric response, starting from the crystal as relaxed in r²SCAN0", "program": "our DFT code", "run_in": "PBEsol+U", "as_run": ["Perturbation theory here doesn't take r²SCAN0 with spin, so the crystal was relaxed again in PBEsol+U, with a U of 3.5 eV on Fe. Its cell is then 4.4% smaller, and its gap on the k-mesh is 0.71 eV."], "in_general": "Perturbation theory gives the electronic permittivity and Born charges, without dispersion corrections. Where it can't take the ground state's functional, the crystal is relaxed in another. Harmonic vibrations give the ions' part. Against measurements, r²SCAN's electronic permittivity was typically 5% off (HSE06's 2%), at worst 31% high or 66% low, and the top frequency 3%. Across 120 crystals, r²SCAN's static permittivity was typically 4% off below 20, and 21% above. Our DFT code gives the electrons' response and force constants. A repeat uses VASP. Our own scripts take slopes where VASP gives only forces or Berry phases, impose symmetry and sum rules, find the modes, and apply Gonze and Lee's formulas.", "caveats": ["In our tests on other crystals, without a U, PBEsol's electronic permittivity was typically 10% above measurement, and more at narrow gaps."]}, "notes": ["Our DFT code calculated the response to a field and the vibrations at Γ by perturbation theory in PBEsol+U, for the relaxed crystal, in its magnetic order."], "structure": {"cell": {"a": 5.318, "c": 10.51}, "sites": [["Cu", "4a", 0, 0, 0], ["Fe", "4b", 0, 0, 0.5], ["S", "8d", 0.2567, 0.25, 0.125]], "relaxed_in": "r²SCAN0", "starting_structure": "a measured one from the Crystallography Open Database"}, "values": {"electronic_permittivity": 18.46, "static_permittivity": 21.1, "refractive_index": 4.296, "birefringence": 0.059, "lowest_optical_vibration_at_Γ_in_cm⁻¹": 80, "highest_vibration_at_Γ_without_the_longitudinal_shift_in_cm⁻¹": 352, "highest_vibration_at_Γ_with_the_longitudinal_shift_in_cm⁻¹": 372}, "notes_on_the_results": {"notes": ["Perturbation theory here doesn't take r²SCAN0 with spin, so the crystal was relaxed again in PBEsol+U, with a U of 3.5 eV on Fe. Its cell is then 4.4% smaller, and its gap on the k-mesh is 0.71 eV. In our tests on other crystals, without a U, PBEsol's electronic permittivity was typically 10% above measurement, and more at narrow gaps.", "Electronic permittivity ε∞, with the ions held: 18.63 in the plane of a and b and 18.12 along c, with a mean of 18.46. Well below the gap and above the vibrations, the mean gives a refractive index of 4.296, and the birefringence is 0.059, with the lower index for a field along c.", "Born charges in e, as means over directions: Cu +0.55, Fe +2.86, S −1.70 (principal values −3.02, −1.62 and −0.47).", "Static permittivity, with the ions free and the cell held: 21.3 in the plane of a and b and 20.8 along c, with a mean of 21.1. Of the 2.68 that the ions add to the mean, 0.83 comes from the vibration at 326 cm⁻¹ (kinetic energy 65% S and 32% Fe), 0.67 from that at 352 cm⁻¹ (73% S and 26% Fe) and 0.59 from that at 346 cm⁻¹ (69% S and 31% Fe). The lowest vibration that adds 0.1 or more is at 281 cm⁻¹ (72% S and 23% Cu), and adds 0.17. The polar vibrations' mean frequency, weighted by what each adds and taken over inverse squares, is 292 cm⁻¹. That leaves out those under 99 cm⁻¹, which together add only 0.08.", "Optical vibrations at Γ, without the longitudinal shift, in cm⁻¹: 80* (×2), 93*, 98, 99* (×2), 187* (×2), 196, 281*, 285* (×2), 299, 302, 326* (×2), 327, 342, 346* (×2), 352*. Those marked * are infrared-active. The lowest one's kinetic energy is 70% Cu and 21% S, and the highest one's 73% S and 26% Fe. With the field that a long polar wave brings, the highest frequency in any direction is 372 cm⁻¹."]}, "run_times": {"this_calculation": ["Our DFT code, PBEsol+U single point, 3 runs (8 atoms, spin-polarised): from 16 s (75 k-points) to 50 s (256 k-points) on 4 vCPUs (Intel Xeon), summing to 1.7 min.", "Our DFT code, PBEsol+U relaxation (8 atoms, 147 k-points, spin-polarised, 6 steps): 1.9 min on 4 vCPUs (Intel Xeon).", "Our DFT code, PBEsol+U single point with band energies (8 atoms, 245 k-points, bands at 128 k-points, spin-polarised): 15 s on 16 vCPUs (AMD EPYC).", "Our DFT code, PBEsol+U single point with band energies, 2 runs (8 atoms, 245 k-points, spin-polarised): 37 s (bands at 15 k-points) and 53 s (bands at 28 k-points) on 4 vCPUs (Intel Xeon).", "Our DFT code, PBEsol+U DFPT Γ-point phonons, permittivity and Born charges with their ground state (8 atoms, 245 k-points, 384-point k-mesh for the field's response in a reduced basis, spin-polarised): 6.5 min on 16 vCPUs (AMD EPYC).", "Together these used 2.1 vCPU-hours."]}}